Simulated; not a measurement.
{"formula": "Y5BiSe5", "space_group": "C2/m", "property": "orbital make-up of the electronic states", "method": {"name": "r²SCAN+rVV10, with Löwdin's projections of the states", "program": "our DFT code", "known_error": "In our tests on 61 crystals, our DFT code and VASP agreed within 0.05 eV on a centre and 1 point on a share nine times in ten, but another choice of orbitals often changes a share by 10 to 60% of itself, and typically moves a centre by 0.1 eV, or by 0.3 for an early metal's d and 0.7 for a metal's p."}, "notes": ["Our DFT code projects the states on free atoms' orbitals, made orthogonal by Löwdin's method, and our own script averages over energy, so counts and shares are approximate.", "A shell's centre is the mean energy of the middle 80% of its filled states, over all its element's atoms, and its marks are the means around their 10% and 90% points. Its count includes its share of the bonds, so a formally empty shell has one too.", "Energies are from the Fermi level, and states are counted down to −17 eV. A shell may have gaps between its marks, so its centre is a mean and needn't be a level. Weight in a distant band can pull a mark far out, and the centre too.", "Densities of states are of both spins, and are converged to about 5%, except beside narrow peaks and in dips. Those at the Fermi level are averaged over about 0.1 eV, so beside a steep edge they take in its tail.", "The rest of the states lies in shells that aren't named, such as most elements' outer s, or in no orbital, as between the atoms. Most metals' empty p shells aren't projected on, so their neighbours' counts and shares take in part of that weight.", "The d shell of Y is wide enough to take in part of the neighbours' states, so its weight in the filled states and at the Fermi level can be too high.", "These states are calculated without spin–orbit coupling, which would split Bi 6p and Se 4p."], "structure": {"cell": {"a": 12.967, "b": 5.857, "c": 8.262, "beta": 108.21}, "sites": [["Y", "2a", 0, 0, 0], ["Y", "4i", 0.3302, 0, 0.6531], ["Y", "4i", 0.3326, 0, 0.181], ["Bi", "2b", 0, 0.5, 0], ["Se", "2d", 0, 0.5, 0.5], ["Se", "4i", 0.1627, 0, 0.3352], ["Se", "4i", 0.1711, 0, 0.8384]], "relaxed_in": "r²SCAN+rVV10", "starting_structure": "a calculated one from the Alexandria database"}, "values": {"filled_shells": {"Y 4d": {"electrons_per_atom": 2.0, "centre_eV": null, "lower_mark_eV": null, "upper_mark_eV": -0.5}, "Bi 6s": {"electrons_per_atom": 1.5, "centre_eV": -11.87, "lower_mark_eV": -12.0, "upper_mark_eV": -11.3}, "Bi 6p": {"electrons_per_atom": 3.8, "centre_eV": -3.14, "lower_mark_eV": -5.1, "upper_mark_eV": -2.3}, "Se 4p": {"electrons_per_atom": 4.7, "centre_eV": -4.35, "lower_mark_eV": -5.5, "upper_mark_eV": -2.9}}, "states_at_the_fermi_level_per_eV_per_atom": 0.31, "mean_states_per_eV_per_atom_in_ranges_from_the_fermi_level": {"−1.5 to 0 eV": 0.12, "−0.3 to 0 eV": 0.26, "0 to 0.3 eV": 0.35, "0 to 1.5 eV": 0.55}, "shares_at_the_fermi_level_percent": {"Y 4d": 84, "Se 4p": 8, "Bi 6p": 3, "the rest": 5}, "states_at_the_fermi_level_per_eV_per_atom_of_its_element": {"Y 4d": 0.57, "Bi 6s": 0.003, "Bi 6p": 0.094, "Se 4p": 0.054}}, "ground_state": {"method": "r²SCAN+rVV10", "program": "our DFT code", "energy_above_hull_meV_per_atom": 53, "magnetic_order": "none"}, "notes_on_the_results": {"notes": ["Part of Y 4d lies far down, among the s bands, which pull its lower mark down to −10.7 eV, and can pull its centre too, which comes out at −4.00 eV, so neither is given as a value.", "Within 1.5 eV of the Fermi level the density of states, per eV and atom and averaged over about 0.1 eV, is highest (0.83) at the upper end of that range. Unaveraged, it is under 0.002, as in a gap or a very light band, from about −1.79 to −1.14 eV."]}, "run_times": {"this_property": ["Our DFT code, r²SCAN+rVV10 single point with density of states (11 atoms, 245 k-points, 1,521-point k-mesh for the density of states): 45 s on 16 vCPUs (AMD EPYC)."]}}